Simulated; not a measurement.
{"formula": "LaCu2", "space_group": "P6/mmm", "property": "relaxed structure and ground state", "method": {"name": "PBE", "program": "VASP 6.6.1", "in_general": "The crystal is relaxed with density functional theory in VASP, a plane-wave PAW code, using PBE, a GGA functional, with spin. DFT starts from a learned potential's guess (PET-MAD or PET-OMat) where that lies near the starting structure, and from the starting structure too where the guess goes far. A few collinear magnetic orders are tried wherever a moment survives, and the relaxation keeps the starting symmetry unless such an order lowers it. All this is at 0 K, for perfectly ordered crystals, without zero-point energy, spin–orbit coupling, a Hubbard U or long-range dispersion forces. VASP gives the energies, forces and stresses, and our own optimiser moves the atoms and the cell, with the stress corrected for the finite cutoff."}, "values": {"volume_Å3_per_atom": 21.0, "density_g_per_cm3": 7.01, "formation_energy_eV_per_atom": -0.224, "band_gap_eV": 0.0, "magnetic_order": "none"}, "structure": {"cell": {"a": 4.346, "c": 3.853}, "sites": [["La", "1a", 0, 0, 0], ["Cu", "2d", "1/3", "2/3", 0.5]], "relaxed_in": "PBE", "starting_structure": "a measured one from the Crystallography Open Database", "before_relaxation": {"space_group": "P6/mmm", "cell": {"a": 4.345, "c": 3.819}, "sites": [["La", "1a", 0, 0, 0], ["Cu", "2d", "1/3", "2/3", 0.5]]}}, "measured": ["Measured at an unlisted temperature: a = 4.345 Å and c = 3.819 Å (Cirafici and Palenzona, Journal of the Less-Common Metals 53, 199, 1977; COD 1524225). The relaxed volume is 0.9% larger."], "notes_on_the_results": {"notes": ["Relaxed LaCu₂: space group P6/mmm, 3 atoms in the primitive cell, 21.00 Å³ per atom, 7.01 g/cm³", "Neighbours: La has 12 Cu at 3.16 Å and 2 La at 3.85 Å. Cu has 3 Cu at 2.51 Å and 6 La at 3.16 Å.", "Formation energy: −0.224 eV per atom, from double hcp La (space group P6_3/mmc) and fcc Cu (space group Fm-3m).", "Magnetism: no moments. No lower state came from starting with parallel spins.", "Band gap (PBE): none, so it is a metal. The density of states at the Fermi level, averaged over about 0.1 eV, is 0.65 per eV per atom."]}, "run_times": {"this_calculation": ["VASP, PBE single point, 3 runs (3 atoms, light settings): from 13 s (8×8×8 k-mesh) to 23 s (8×8×8 k-mesh, spin-polarised) on 16 vCPUs, summing to 52 s.", "The learned potential PET-OMat, finite-difference Hessian to precondition DFT's relaxation, 2 runs (3 atoms): 11 s each on 4 vCPUs (AMD EPYC).", "VASP, PBE relaxation, 2 runs (3 atoms, 2 steps): 22 s (392 k-points) and 46 s (2,016 k-points) on 16 vCPUs (Intel Xeon).", "VASP, PBE single point with band energies (3 atoms, 810 k-points, bands at 152 k-points): 22 s on 16 vCPUs (Intel Xeon).", "Together these used 39 vCPU-minutes."]}}